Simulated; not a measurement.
{"formula": "Rb5TaS4F2", "space_group": "Amm2", "property": "electric field gradients and quadrupole couplings", "method": {"name": "r²SCAN+rVV10", "program": "dft", "known_error": "In our tests on 74 crystals, 83 quadrupole couplings of various elements lay typically 10% from the measured ones, and within 25% four times in five, though small ones can be far off."}, "notes": ["The gradients are for atoms at rest. Vzz is the tensor's principal value of largest size. A coupling is the size of eQVzz/h, for the isotope's tabulated quadrupole moment Q (Stone, IAEA, INDC(NDS)-0833, 2021). A site's number counts its element's sites in the structure's order.", "Spin–orbit coupling is left out, which can move the gradients at and beside Ta. In our tests it moved some heavy elements' by next to nothing, and Bi's in Bi₂Se₃ by over half.", "The remaining notes are on the crystal's structure and ground state.", "The gap in r²SCAN+rVV10 is typically 20 to 30% too narrow, by our tests."], "caution": "Some of these results are doubtful; see the notes after them.", "structure": {"cell": {"a": 8.475, "b": 12.15, "c": 7.314}, "sites": [["Rb", "2a", 0, 0, 0], ["Rb", "8f", 0.2251, 0.2039, 0.3928], ["Ta", "2b", 0.5, 0, 0.8832], ["S", "4c", 0.2793, 0, 0.7039], ["S", "4e", 0.5, 0.1481, 0.0726], ["F", "4d", 0, 0.2054, 0.1263]], "relaxed_in": "r²SCAN+rVV10", "starting_structure": "a calculated one from the Alexandria database"}, "values": {"sites": {"Rb1": {"Vzz_1e21_V_per_m2": -7.03, "asymmetry": 0.23, "Vzz_axis": "along b", "isotope": "87Rb", "quadrupole_coupling_size_MHz": 22.7, "highest_NQR_line_MHz": 11.5}, "Rb2": {"Vzz_1e21_V_per_m2": 4.58, "asymmetry": 0.61, "Vzz_axis": "at 88° to its shortest bond (to F)", "isotope": "87Rb", "quadrupole_coupling_size_MHz": 14.8, "highest_NQR_line_MHz": 7.83}, "Ta": {"Vzz_1e21_V_per_m2": 4.86, "asymmetry": 0.84, "isotope": "181Ta", "quadrupole_coupling_size_MHz": 373, "highest_NQR_line_MHz": 73.7}, "S1": {"Vzz_1e21_V_per_m2": -1.11, "asymmetry": 0.11, "isotope": "33S", "quadrupole_coupling_size_MHz": 1.86, "highest_NQR_line_MHz": 0.931}, "S2": {"Vzz_1e21_V_per_m2": -1.08, "asymmetry": 0.07, "isotope": "33S", "quadrupole_coupling_size_MHz": 1.82, "highest_NQR_line_MHz": 0.909}, "F": {"Vzz_1e21_V_per_m2": -0.38, "asymmetry": 0.83}}}, "ground_state": {"method": "r²SCAN+rVV10", "program": "dft", "energy_above_hull_meV_per_atom": 67, "magnetic_order": "none"}, "notes_on_the_results": {"notes": ["Where the asymmetry is near 1, Vzz's sign and axis say little."]}, "run_times": {"this_property": ["r²SCAN+rVV10 single point with electric field gradients (12 atoms, 90 k-points): 33 s on 4 vCPUs (Intel Xeon)."]}}